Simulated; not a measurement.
{"formula": "PuWB3", "space_group": "P2_1/m", "property": "magnetic ground state among collinear orders", "method": {"name": "r²SCAN", "program": "dft", "known_error": "On compounds of Ce, Yb and the actinides in our tests, it told rightly whether a magnet has a net moment or is an antiferromagnet in 29 of 41, and gave moments to 30 of 43 that have no magnetic order."}, "notes": ["The moments are spins alone, and a site's is that within a sphere whose radius is about 0.4 of its atom's shortest bond.", "The values with spin–orbit coupling rest on a further run, with no atom moved and the spins started along c. All the others leave it out. A small change in an actinide's spin doesn't show that the coupling matters little.", "A partly filled 5f shell has several states in r²SCAN, and a calculation can end in one that is up to 0.1 eV per atom above the lowest, with another gap and another ranking of the magnetic orders. In our tests, r²SCAN's volumes for metals with moments on plutonium ran from 6% too small to 10% too large.", "The moments on plutonium are the spins alone, without the orbital moment, which opposes the spin and is usually as large or larger. The real moments on plutonium, and their order, may be quite different, and in many such metals they vanish. With five 5f electrons plutonium's real moment is about 1 μB at most, and with six it is zero, so a larger spin here doesn't mean a larger real moment.", "The fillings of the 5f orbitals in these states weren't compared, so some of the difference between them may not be a coupling of the spins.", "DFT can miss strong correlation in the 5f bands of plutonium, so the real states at the Fermi level may be quite different.", "r²SCAN can give a metal moments that are too large, or that the real one lacks, and can choose the wrong order."], "caution": "Some of these results are doubtful; see the notes after them.", "values": {"magnetic_order": "antiferromagnetic", "kind_of_order_is_decided_in_this_method": true, "net_moment_μB_per_formula_unit": 0.0, "site_moments_μB": {"Pu": [4.4, -4.4], "W": [0.09, -0.09]}, "with_spin_orbit": {"sizes_of_spin_moments_μB": {"Pu": 4.1}}, "without_it_on_the_same_k_points": {"sizes_of_spin_moments_μB": {"Pu": 4.4}}, "list_of_orders": [{"order": "the ground state's order (spins opposed in none of the Pu–Pu pairs at 3.11 Å, all at 3.29 Å, all at 5.13 Å and all at 5.15 Å)", "energy_meV_per_magnetic_atom": -86}, {"order": "spins opposed in none of the Pu–Pu pairs at 3.11 Å, none at 3.29 Å, all at 5.13 Å and none at 5.15 Å", "energy_meV_per_magnetic_atom": -42}, {"order": "spins opposed in none of the Pu–Pu pairs at 3.11 Å, none at 3.29 Å, none at 5.13 Å and all at 5.15 Å", "energy_meV_per_magnetic_atom": -39}, {"order": "spins opposed in none of the Pu–Pu pairs at 3.11 Å, all at 3.29 Å, none at 5.13 Å and none at 5.15 Å", "energy_meV_per_magnetic_atom": -25}, {"order": "spins opposed in all of the Pu–Pu pairs at 3.11 Å, half at 3.29 Å, half at 5.13 Å and half at 5.15 Å", "energy_meV_per_magnetic_atom": -14.0}, {"order": "parallel spins", "energy_meV_per_magnetic_atom": 0}]}, "structure": {"cell": {"a": 5.508, "b": 3.111, "c": 6.871, "beta": 103.48}, "sites": [["Pu", "2e", 0.1652, 0.25, 0.1973], ["W", "2e", 0.3134, 0.25, 0.716], ["B", "2e", 0.5839, 0.25, 0.0274], ["B", "2e", 0.5877, 0.25, 0.5075], ["B", "2e", 0.9177, 0.25, 0.5074]], "relaxed_in": "r²SCAN", "starting_structure": "a guess, made by putting other elements into another crystal's structure, and relaxing or resizing it with learned potentials"}, "ground_state": {"method": "r²SCAN", "program": "dft", "energy_above_hull_meV_per_atom": 0}, "notes_on_the_results": {"notes": ["By their coarse meshes of k-points, the list's energies can be several meV off.", "Spins are parallel out to 3.11 Å, and opposed in all of the Pu–Pu pairs at 3.28 Å. The spins form alternating (001) layers, 2.6 to 4.0 Å apart.", "This is the lowest state found from 12 collinear starts. The list's distances and energies, per Pu, are from rougher runs with fewer k-points, on the structure relaxed from parallel spins. With the two compared states relaxed and with the full k-points, this state lies 96 meV per Pu below parallel spins. The list leaves out further states, from −19.9 up."]}}